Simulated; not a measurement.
{"formula": "CoF3", "space_group": "I4/mcm", "property": "electronic permittivity and Born charges", "method": {"name": "HSE06 perturbation theory, with the ions held, on the structure from r²SCAN+U (U = 2.3 eV on Co), in its magnetic order", "program": "dft", "known_error": "In our tests of HSE06 on 15 magnetic insulators, beside four in which it gave no value or didn't finish, the electronic permittivity was typically 6% from the measured one, and no crystal's mean error was much over 10%, except in two compounds of Eu, whose values were 20 and 51% too high."}, "notes": ["The indices and the reflectance, at normal incidence, hold well below the gap and above the vibrations, and the polarisability is by Clausius and Mossotti's relation. A single permittivity is a mean over directions, and the single index and the reflectance follow from the mean electronic permittivity. The principal indices are listed lowest first, and the birefringence is their spread.", "Tensors have x along a and y in the plane of a and b, and a Born tensor is that of the atom at its site's listed position, with a row for each direction of the field. An element's sites are numbered in the structure's order.", "The remaining notes are on the crystal's structure and ground state.", "In our tests on five chlorides and bromides, the gap in r²SCAN with a U was up to 1.5 eV too narrow. We have tested no fluoride, whose gap may be several eV too narrow.", "r²SCAN+U can choose the wrong magnetic order, or give one to a crystal that really has none."], "caution": "Some of these results are doubtful; see the notes after them.", "structure": {"cell": {"a": 5.371, "c": 15.316}, "sites": [["Co", "8g", 0, 0.5, 0.125], ["F", "4b", 0, 0.5, 0.25], ["F", "4d", 0, 0.5, 0], ["F", "16l", 0.2424, 0.7424, 0.125]], "relaxed_in": "r²SCAN+U (U = 2.3 eV on Co)", "starting_structure": "a calculated one from the Materials Project"}, "values": {"electronic_permittivity": 2.73, "refractive_index": 1.65, "principal_refractive_indices": [1.632, 1.664, 1.664], "birefringence": 0.032, "reflectance_below_the_gap": 0.061, "electronic_polarisability_Å3_per_formula_unit": 4.83, "electronic_permittivity_tensor": [[2.77, 0, 0], [0, 2.77, 0], [0, 0, 2.66]], "born_charges_e": [{"site": "Co", "mean": 3.95, "tensor": [[4.05, 0.18, 0], [0.18, 4.05, 0], [0, 0, 3.75]]}, {"site": "F1", "mean": -1.27, "tensor": [[-0.61, 0, 0], [0, -0.61, 0], [0, 0, -2.58]]}, {"site": "F2", "mean": -1.27, "tensor": [[-0.62, -0.01, 0], [-0.01, -0.62, 0], [0, 0, -2.59]]}, {"site": "F3", "mean": -1.34, "tensor": [[-1.72, -1.07, 0], [-1.07, -1.72, 0], [0, 0, -0.58]]}]}, "measured": ["Measured on CoF3 (R-3c): refractive index 1.726 (at 589 nm, along c).", "Measured on CoF3 (R-3c): refractive index 1.703 (at 589 nm, middle principal value)."], "ground_state": {"method": "r²SCAN+U", "program": "dft", "energy_above_hull_meV_per_atom": 18, "magnetic_order": "antiferromagnetic"}, "notes_on_the_results": {"notes": ["The structure's stability wasn't tested in HSE06. In r²SCAN+U a vibration at Γ is imaginary, at 55i cm⁻¹.", "The remaining notes are on the crystal's structure and ground state.", "The crystal lies 18 meV per atom above another structure of this formula, in space group C2/c."]}, "run_times": {"this_property": ["HSE06 single point (32 atoms, 16 k-points, spin-polarised): 4.5 min on 16 vCPUs (Intel Xeon).", "HSE06 DFPT permittivity and Born charges with their ground state (32 atoms, 16 k-points, further k-points of its own for the field's response, spin-polarised): 7.2 min on 32 vCPUs (Intel Xeon).", "Together these used 5.0 vCPU-hours."]}}